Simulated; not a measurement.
{"material": "amorphous Hf₀.₆Ga₀.₄O₁.₈ on GaN", "family": "amorphous insulators on GaN and silicon carbide", "design": {"channel": "GaN", "host": "Hf", "guest": "Ga", "share": 0.4, "nitrogen": 0}, "what": "one periodic stack of amorphous Hf₀.₆Ga₀.₄O₁.₈ and GaN(0001), with two interfaces", "formula": "Ga136Hf24H18N120O81", "method": "Quenched from the melt with the learned potential PET-MAD, and partly relaxed in r²SCAN with the channel's inner planes held. The barriers use this stack's line-up, HSE06 edges for the channel, and dielectric-dependent PBE0 edges for the vibrating glass. The channel is two mirrored halves, whose backs are capped with hydrogen and face each other across a gap.", "check_against_measurements": {"summary": "Barriers for holes were compared with 18 photoemission values from three groups, mostly of simple oxides on GaN. A change of insulator within one group's values was 0.63 eV off, against 1.03 eV for predicting no change, but among the metal oxides alone it was hardly better than predicting no change. Barriers for electrons failed the same check (1.6 eV off, no better than no change), and oxynitrides, the interface's own dipole and the other properties are unchecked.", "properties": {"barrier for holes": {"bar": "missed, with an error in a change of 0.63 eV, where 0.5 was allowed and predicting no change gives 1.03", "least_change_taken_as_resolved": "0.65 eV"}}, "failed": {"barrier for electrons": "an error in a change of 1.63 eV, against a bar of 0.50 and 1.60 for predicting no change"}}, "caveats": ["The hybrid's gaps of these glasses can miss those of real films by about 2 eV either way. Silica's is 9.9 eV against a measured 8.9 (Afanas'ev and Stesmans, 2000), and MgO's barriers on GaN are 2.3 eV for holes and 0.1 for electrons, against a measured 1.2 and 2.8 (Supardan and colleagues, 2019)."], "caution": "Some of these results are doubtful; see the notes after them.", "against_photoemission": "This very pair wasn't compared. In the check's HfO₂ on GaN, the barrier for holes is 0.31 eV above the median of 2 series of measurements (whose values span 1.3 eV). This design may miss by another amount.", "quench_ps": 13.8, "barriers_ev": {"electrons": 1.327, "holes": 1.294}, "r2scan_gap_at_one_k_point_ev": 2.429, "largest_force_left_ev_angstrom": 0.08, "structure_from_learned_potential": {"lattice_angstrom": [[9.567, 5.524, 0.0], [-9.567, 5.524, 0.0], [0.0, 0.0, 46.301]], "sites_fractional": [["Ga", 0.0022, 0.5007, 0.605], ["Ga", 0.1679, 0.8339, 0.6045], ["Ga", 0.9968, 0.9953, 0.6076], ["Ga", 0.1629, 0.3282, 0.6061], ["Ga", 0.3337, 0.6676, 0.6052], ["Ga", 0.3314, 0.1662, 0.606], ["Ga", 0.5018, 0.5047, 0.6053], ["Ga", 0.6685, 0.8367, 0.6056], ["Ga", 0.5008, 0.0022, 0.6055], ["Ga", 0.6676, 0.3334, 0.6082], ["Ga", 0.834, 0.6667, 0.6061], ["Ga", 0.8348, 0.1689, 0.6059], ["N", 0.1678, 0.6671, 0.5914], ["N", 0.3337, 0.0019, 0.5916], ["N", 0.1637, 0.1628, 0.5924], ["N", 0.331, 0.4973, 0.5928], ["N", 0.4992, 0.8351, 0.5917], ["N", 0.5006, 0.3347, 0.5937], ["N", 0.6688, 0.6685, 0.5915], ["N", 0.8359, 0.0029, 0.5925], ["N", 0.6676, 0.1694, 0.5922], ["N", 0.8331, 0.4984, 0.5929], ["N", 0.9998, 0.8323, 0.5922], ["N", 0.0013, 0.3341, 0.5915], ["Ga", 0.1669, 0.6667, 0.5495], ["Ga", 0.3336, 0.0004, 0.5497], ["Ga", 0.1659, 0.1657, 0.5503], ["Ga", 0.3328, 0.4993, 0.5501], ["Ga", 0.5, 0.8339, 0.5498], ["Ga", 0.5004, 0.3333, 0.5506], ["Ga", 0.6673, 0.6672, 0.5498], ["Ga", 0.8342, 0.0006, 0.5503], ["Ga", 0.667, 0.1674, 0.5502], ["Ga", 0.833, 0.4995, 0.5503], ["Ga", 0.9998, 0.8335, 0.55], ["Ga", 0.0002, 0.3333, 0.5498], ["N", 0.0, 0.5, 0.5361], ["N", 0.1667, 0.8333, 0.5361], ["N", 0.0, 0.0, 0.5361], ["N", 0.1667, 0.3333, 0.5361], ["N", 0.3333, 0.6667, 0.5361], ["N", 0.3333, 0.1667, 0.5361], ["N", 0.5, 0.5, 0.5361], ["N", 0.6667, 0.8333, 0.5361], ["N", 0.5, 0.0, 0.5361], ["N", 0.6667, 0.3333, 0.5361], ["N", 0.8333, 0.6667, 0.5361], ["N", 0.8333, 0.1667, 0.5361], ["Ga", 0.0, 0.5, 0.4938], ["Ga", 0.1667, 0.8333, 0.4938], ["Ga", 0.0, 0.0, 0.4938], ["Ga", 0.1667, 0.3333, 0.4938], ["Ga", 0.3333, 0.6667, 0.4938], ["Ga", 0.3333, 0.1667, 0.4938], ["Ga", 0.5, 0.5, 0.4938], ["Ga", 0.6667, 0.8333, 0.4938], ["Ga", 0.5, 0.0, 0.4938], ["Ga", 0.6667, 0.3333, 0.4938], ["Ga", 0.8333, 0.6667, 0.4938], ["Ga", 0.8333, 0.1667, 0.4938], ["N", 0.1667, 0.6667, 0.48], ["N", 0.3333, 1.0, 0.48], ["N", 0.1667, 0.1667, 0.48], ["N", 0.3333, 0.5, 0.48], ["N", 0.5, 0.8333, 0.48], ["N", 0.5, 0.3333, 0.48], ["N", 0.6667, 0.6667, 0.48], ["N", 0.8333, 1.0, 0.48], ["N", 0.6667, 0.1667, 0.48], ["N", 0.8333, 0.5, 0.48], ["N", 0.0, 0.8333, 0.48], ["N", 1.0, 0.3333, 0.48], ["Ga", 0.1667, 0.6667, 0.4377], ["Ga", 0.3333, 1.0, 0.4377], ["Ga", 0.1667, 0.1667, 0.4377], ["Ga", 0.3333, 0.5, 0.4377], ["Ga", 0.5, 0.8333, 0.4377], ["Ga", 0.5, 0.3333, 0.4377], ["Ga", 0.6667, 0.6667, 0.4377], ["Ga", 0.8333, 1.0, 0.4377], ["Ga", 0.6667, 0.1667, 0.4377], ["Ga", 0.8333, 0.5, 0.4377], ["Ga", 0.0, 0.8333, 0.4377], ["Ga", 1.0, 0.3333, 0.4377], ["N", 0.0, 0.5, 0.4239], ["N", 0.1667, 0.8333, 0.4239], ["N", 0.0, 0.0, 0.4239], ["N", 0.1667, 0.3333, 0.4239], ["N", 0.3333, 0.6667, 0.4239], ["N", 0.3333, 0.1667, 0.4239], ["N", 0.5, 0.5, 0.4239], ["N", 0.6667, 0.8333, 0.4239], ["N", 0.5, 0.0, 0.4239], ["N", 0.6667, 0.3333, 0.4239], ["N", 0.8333, 0.6667, 0.4239], ["N", 0.8333, 0.1667, 0.4239], ["Ga", 0.0, 0.5, 0.3816], ["Ga", 0.1667, 0.8333, 0.3816], ["Ga", 0.0, 0.0, 0.3816], ["Ga", 0.1667, 0.3333, 0.3816], ["Ga", 0.3333, 0.6667, 0.3816], ["Ga", 0.3333, 0.1667, 0.3816], ["Ga", 0.5, 0.5, 0.3816], ["Ga", 0.6667, 0.8333, 0.3816], ["Ga", 0.5, 0.0, 0.3816], ["Ga", 0.6667, 0.3333, 0.3816], ["Ga", 0.8333, 0.6667, 0.3816], ["Ga", 0.8333, 0.1667, 0.3816], ["N", 0.1667, 0.6667, 0.3678], ["N", 0.3333, 1.0, 0.3678], ["N", 0.1667, 0.1667, 0.3678], ["N", 0.3333, 0.5, 0.3678], ["N", 0.5, 0.8333, 0.3678], ["N", 0.5, 0.3333, 0.3678], ["N", 0.6667, 0.6667, 0.3678], ["N", 0.8333, 1.0, 0.3678], ["N", 0.6667, 0.1667, 0.3678], ["N", 0.8333, 0.5, 0.3678], ["N", 0.0, 0.8333, 0.3678], ["N", 1.0, 0.3333, 0.3678], ["H", 0.3333, 1.0, 0.3458], ["H", 0.1667, 0.1667, 0.3458], ["H", 0.3333, 0.5, 0.3458], ["H", 0.5, 0.8333, 0.3458], ["H", 0.6667, 0.6667, 0.3458], ["H", 0.6667, 0.1667, 0.3458], ["H", 0.8333, 0.5, 0.3458], ["H", 0.0, 0.8333, 0.3458], ["H", 1.0, 0.3333, 0.3458], ["Ga", 0.9952, 0.5001, 0.9999], ["Ga", 0.1642, 0.8361, 0.0007], ["Ga", 0.9924, 0.999, 0.9976], ["Ga", 0.1658, 0.3348, 0.0013], ["Ga", 0.3291, 0.6663, 0.9994], ["Ga", 0.3279, 0.1629, 0.9993], ["Ga", 0.4966, 0.498, 0.0027], ["Ga", 0.6608, 0.8317, 0.0016], ["Ga", 0.4956, 0.9995, 0.999], ["Ga", 0.6614, 0.3321, 0.9999], ["Ga", 0.8305, 0.666, 0.0024], ["Ga", 0.8323, 0.1679, 0.9995], ["N", 0.1633, 0.6683, 0.0136], ["N", 0.3323, 0.0005, 0.014], ["N", 0.1606, 0.1626, 0.0126], ["N", 0.3327, 0.5033, 0.0148], ["N", 0.4948, 0.8337, 0.0138], ["N", 0.494, 0.3288, 0.0145], ["N", 0.6638, 0.6667, 0.0151], ["N", 0.8295, 0.9997, 0.0132], ["N", 0.6637, 0.1651, 0.0131], ["N", 0.8281, 0.4976, 0.014], ["N", 0.9968, 0.8363, 0.0139], ["N", 0.9964, 0.3332, 0.0142], ["Ga", 0.1665, 0.6669, 0.0558], ["Ga", 0.3338, 0.0004, 0.056], ["Ga", 0.1658, 0.1656, 0.0554], ["Ga", 0.3333, 0.501, 0.0565], ["Ga", 0.4988, 0.8335, 0.0559], ["Ga", 0.4993, 0.3321, 0.0563], ["Ga", 0.6664, 0.6669, 0.0568], ["Ga", 0.8337, 0.0004, 0.0557], ["Ga", 0.6663, 0.1661, 0.0555], ["Ga", 0.8327, 0.4991, 0.0562], ["Ga", 0.0001, 0.8347, 0.056], ["Ga", 0.9992, 0.3332, 0.056], ["N", 0.0, 0.5, 0.0699], ["N", 0.1667, 0.8333, 0.0699], ["N", 0.0, 0.0, 0.0699], ["N", 0.1667, 0.3333, 0.0699], ["N", 0.3333, 0.6667, 0.0699], ["N", 0.3333, 0.1667, 0.0699], ["N", 0.5, 0.5, 0.0699], ["N", 0.6667, 0.8333, 0.0699], ["N", 0.5, 0.0, 0.0699], ["N", 0.6667, 0.3333, 0.0699], ["N", 0.8333, 0.6667, 0.0699], ["N", 0.8333, 0.1667, 0.0699], ["Ga", 0.0, 0.5, 0.1122], ["Ga", 0.1667, 0.8333, 0.1122], ["Ga", 0.0, 0.0, 0.1122], ["Ga", 0.1667, 0.3333, 0.1122], ["Ga", 0.3333, 0.6667, 0.1122], ["Ga", 0.3333, 0.1667, 0.1122], ["Ga", 0.5, 0.5, 0.1122], ["Ga", 0.6667, 0.8333, 0.1122], ["Ga", 0.5, 0.0, 0.1122], ["Ga", 0.6667, 0.3333, 0.1122], ["Ga", 0.8333, 0.6667, 0.1122], ["Ga", 0.8333, 0.1667, 0.1122], ["N", 0.1667, 0.6667, 0.126], ["N", 0.3333, 1.0, 0.126], ["N", 0.1667, 0.1667, 0.126], ["N", 0.3333, 0.5, 0.126], ["N", 0.5, 0.8333, 0.126], ["N", 0.5, 0.3333, 0.126], ["N", 0.6667, 0.6667, 0.126], ["N", 0.8333, 1.0, 0.126], ["N", 0.6667, 0.1667, 0.126], ["N", 0.8333, 0.5, 0.126], ["N", 0.0, 0.8333, 0.126], ["N", 1.0, 0.3333, 0.126], ["Ga", 0.1667, 0.6667, 0.1683], ["Ga", 0.3333, 1.0, 0.1683], ["Ga", 0.1667, 0.1667, 0.1683], ["Ga", 0.3333, 0.5, 0.1683], ["Ga", 0.5, 0.8333, 0.1683], ["Ga", 0.5, 0.3333, 0.1683], ["Ga", 0.6667, 0.6667, 0.1683], ["Ga", 0.8333, 1.0, 0.1683], ["Ga", 0.6667, 0.1667, 0.1683], ["Ga", 0.8333, 0.5, 0.1683], ["Ga", 0.0, 0.8333, 0.1683], ["Ga", 1.0, 0.3333, 0.1683], ["N", 0.0, 0.5, 0.1821], ["N", 0.1667, 0.8333, 0.1821], ["N", 0.0, 0.0, 0.1821], ["N", 0.1667, 0.3333, 0.1821], ["N", 0.3333, 0.6667, 0.1821], ["N", 0.3333, 0.1667, 0.1821], ["N", 0.5, 0.5, 0.1821], ["N", 0.6667, 0.8333, 0.1821], ["N", 0.5, 0.0, 0.1821], ["N", 0.6667, 0.3333, 0.1821], ["N", 0.8333, 0.6667, 0.1821], ["N", 0.8333, 0.1667, 0.1821], ["Ga", 0.0, 0.5, 0.2244], ["Ga", 0.1667, 0.8333, 0.2244], ["Ga", 0.0, 0.0, 0.2244], ["Ga", 0.1667, 0.3333, 0.2244], ["Ga", 0.3333, 0.6667, 0.2244], ["Ga", 0.3333, 0.1667, 0.2244], ["Ga", 0.5, 0.5, 0.2244], ["Ga", 0.6667, 0.8333, 0.2244], ["Ga", 0.5, 0.0, 0.2244], ["Ga", 0.6667, 0.3333, 0.2244], ["Ga", 0.8333, 0.6667, 0.2244], ["Ga", 0.8333, 0.1667, 0.2244], ["N", 0.1667, 0.6667, 0.2382], ["N", 0.3333, 1.0, 0.2382], ["N", 0.1667, 0.1667, 0.2382], ["N", 0.3333, 0.5, 0.2382], ["N", 0.5, 0.8333, 0.2382], ["N", 0.5, 0.3333, 0.2382], ["N", 0.6667, 0.6667, 0.2382], ["N", 0.8333, 1.0, 0.2382], ["N", 0.6667, 0.1667, 0.2382], ["N", 0.8333, 0.5, 0.2382], ["N", 0.0, 0.8333, 0.2382], ["N", 1.0, 0.3333, 0.2382], ["H", 0.3333, 1.0, 0.2602], ["H", 0.1667, 0.1667, 0.2602], ["H", 0.3333, 0.5, 0.2602], ["H", 0.5, 0.8333, 0.2602], ["H", 0.6667, 0.6667, 0.2602], ["H", 0.6667, 0.1667, 0.2602], ["H", 0.8333, 0.5, 0.2602], ["H", 0.0, 0.8333, 0.2602], ["H", 1.0, 0.3333, 0.2602], ["Hf", 0.0232, 0.2496, 0.7866], ["Hf", 0.5548, 0.7003, 0.8316], ["Ga", 0.6672, 0.2712, 0.8682], ["O", 0.5252, 0.4919, 0.9634], ["O", 0.0032, 0.5061, 0.9607], ["Ga", 0.1508, 0.1435, 0.6644], ["Hf", 0.5145, 0.8982, 0.7833], ["O", 0.8035, 0.5023, 0.7905], ["Ga", 0.3388, 0.3439, 0.7192], ["O", 0.5142, 0.5281, 0.8603], ["O", 0.7623, 0.6534, 0.697], ["O", 0.9434, 0.1785, 0.8265], ["O", 0.7312, 0.7757, 0.8541], ["O", 0.4933, 0.1371, 0.6969], ["Hf", 0.5986, 0.4743, 0.7742], ["O", 0.7787, 0.296, 0.9012], ["O", 0.6702, 0.3578, 0.7411], ["O", 0.6607, 0.8431, 0.6442], ["O", 0.4738, 0.9909, 0.748], ["O", 0.7487, 0.6706, 0.7551], ["O", 0.3345, 0.1596, 0.959], ["Hf", 0.0904, 0.0375, 0.7306], ["O", 0.6309, 0.1084, 0.7988], ["O", 0.5429, 0.7132, 0.7001], ["O", 0.8397, 0.203, 0.645], ["O", 0.7468, 0.1567, 0.8588], ["O", 0.5212, 0.5384, 0.6457], ["O", 0.6316, 0.4958, 0.9123], ["O", 0.9546, 0.0647, 0.8947], ["O", 0.8349, 0.6611, 0.6459], ["O", 0.926, 0.7099, 0.8637], ["Hf", 0.9541, 0.8006, 0.6778], ["Hf", 0.0163, 0.3552, 0.6713], ["O", 0.329, 0.8303, 0.6905], ["Hf", 0.6812, 0.1703, 0.6731], ["O", 0.1738, 0.3305, 0.869], ["Hf", 0.9572, 0.2748, 0.8714], ["Hf", 0.4923, 0.8581, 0.7164], ["O", 0.1962, 0.0819, 0.9045], ["Ga", 0.1537, 0.2241, 0.9036], ["O", 0.1308, 0.9762, 0.8461], ["Hf", 0.2901, 0.9932, 0.9278], ["O", 0.6758, 0.9935, 0.9194], ["O", 0.3099, 0.1744, 0.7366], ["O", 0.6525, 0.9005, 0.8139], ["Ga", 0.1351, 0.6356, 0.7218], ["O", 0.8774, 0.2684, 0.7683], ["Ga", 0.3358, 0.5716, 0.7666], ["O", 0.822, 0.772, 0.9101], ["O", 0.2225, 0.5766, 0.9014], ["O", 0.1642, 0.7286, 0.849], ["Ga", 0.2762, 0.7313, 0.8774], ["O", 0.3082, 0.1502, 0.6462], ["O", 0.7457, 0.459, 0.8545], ["Ga", 0.7485, 0.0845, 0.8241], ["Ga", 0.982, 0.821, 0.9428], ["Ga", 0.8622, 0.0487, 0.9319], ["O", 0.9864, 0.5683, 0.7477], ["Ga", 0.1862, 0.6766, 0.6648], ["O", 0.3225, 0.6703, 0.9589], ["Hf", 0.6604, 0.661, 0.9388], ["O", 0.8239, 0.1609, 0.9592], ["O", 0.1589, 0.2371, 0.7012], ["O", 0.131, 0.2881, 0.6459], ["O", 0.0308, 0.7416, 0.8055], ["O", 0.0358, 0.1106, 0.7634], ["Ga", 0.492, 0.1457, 0.8131], ["Hf", 0.7181, 0.6116, 0.8752], ["Hf", 0.0149, 0.9153, 0.8805], ["O", 0.5021, 0.0393, 0.6446], ["O", 0.4849, 0.9897, 0.9579], ["Hf", 0.1396, 0.4804, 0.9403], ["O", 0.0532, 0.6988, 0.693], ["Hf", 0.6437, 0.494, 0.6705], ["O", 0.6425, 0.3099, 0.9601], ["O", 0.1557, 0.5267, 0.6939], ["O", 0.4908, 0.3938, 0.6973], ["Hf", 0.4863, 0.8229, 0.9338], ["O", 0.5731, 0.567, 0.8054], ["O", 0.4926, 0.2604, 0.7835], ["O", 0.8513, 0.3062, 0.6953], ["O", 0.3599, 0.9534, 0.806], ["O", 0.3028, 0.6895, 0.7419], ["O", 0.4912, 0.1662, 0.9149], ["O", 0.6332, 0.8062, 0.9617], ["O", 0.5088, 0.6702, 0.9134], ["Hf", 0.4892, 0.1746, 0.74], ["O", 0.6669, 0.3442, 0.6493], ["Hf", 0.3557, 0.5085, 0.8836], ["O", 0.8322, 0.6819, 0.9625], ["Ga", 0.1935, 0.8794, 0.8255], ["O", 0.4016, 0.6883, 0.8588], ["O", 0.1815, 0.4297, 0.782], ["Hf", 0.9433, 0.5808, 0.8369], ["O", 0.6064, 0.8422, 0.7503], ["O", 0.0903, 0.8334, 0.9105], ["O", 0.3379, 0.3657, 0.9145], ["O", 0.0009, 0.9778, 0.6477], ["O", 0.184, 0.3614, 0.963], ["Ga", 0.8311, 0.3956, 0.7603], ["Hf", 0.4808, 0.3276, 0.9355], ["O", 0.6458, 0.0064, 0.6953], ["Hf", 0.3345, 0.0016, 0.6702], ["O", 0.4241, 0.4745, 0.7503], ["Ga", 0.712, 0.7616, 0.7234], ["O", 0.0299, 0.2995, 0.9147], ["O", 0.0395, 0.5097, 0.6445], ["O", 0.4186, 0.6983, 0.7966], ["O", 0.0863, 0.8757, 0.7496], ["O", 0.1564, 0.9911, 0.69], ["O", 0.3402, 0.6676, 0.6457], ["O", 0.9897, 0.4418, 0.8514], ["O", 0.3608, 0.867, 0.9064], ["O", 0.5006, 0.1863, 0.8505], ["Ga", 0.5132, 0.6983, 0.6603], ["O", 0.9594, 0.9801, 0.9558], ["Hf", 0.9416, 0.7047, 0.7669], ["Hf", 0.6698, 0.1747, 0.9339], ["O", 0.1839, 0.8296, 0.6444], ["O", 0.1572, 0.8743, 0.9619], ["O", 0.898, 0.9026, 0.7113]]}, "structure_after_r2scan": {"lattice_angstrom": [[9.567, 5.524, 0.0], [-9.567, 5.524, 0.0], [0.0, 0.0, 46.301]], "sites_fractional": [["Ga", 0.0048, 0.5014, 0.6053], ["Ga", 0.1707, 0.8351, 0.6045], ["Ga", 0.9998, 0.9967, 0.6073], ["Ga", 0.1655, 0.3293, 0.6059], ["Ga", 0.3364, 0.6688, 0.6052], ["Ga", 0.3343, 0.1675, 0.6057], ["Ga", 0.5045, 0.506, 0.6052], ["Ga", 0.6711, 0.8378, 0.6056], ["Ga", 0.5037, 0.0036, 0.6054], ["Ga", 0.6704, 0.3348, 0.6081], ["Ga", 0.837, 0.6682, 0.6059], ["Ga", 0.8378, 0.1704, 0.6059], ["N", 0.1702, 0.6682, 0.5915], ["N", 0.3365, 0.0031, 0.5916], ["N", 0.1665, 0.1641, 0.5922], ["N", 0.3337, 0.4986, 0.5928], ["N", 0.5016, 0.8363, 0.5917], ["N", 0.5034, 0.3362, 0.5936], ["N", 0.6715, 0.6698, 0.5914], ["N", 0.8387, 0.0043, 0.5925], ["N", 0.6708, 0.1709, 0.5923], ["N", 0.836, 0.4996, 0.5929], ["N", 0.0028, 0.8338, 0.592], ["N", 0.0039, 0.3353, 0.5915], ["Ga", 0.1672, 0.6668, 0.5496], ["Ga", 0.3339, 0.0005, 0.5497], ["Ga", 0.1662, 0.1659, 0.5502], ["Ga", 0.333, 0.4995, 0.5501], ["Ga", 0.5003, 0.8341, 0.5499], ["Ga", 0.5009, 0.3336, 0.5505], ["Ga", 0.6677, 0.6675, 0.5498], ["Ga", 0.8344, 0.0008, 0.5503], ["Ga", 0.6674, 0.1677, 0.5502], ["Ga", 0.8333, 0.4996, 0.5504], ["Ga", 0.0001, 0.8336, 0.55], ["Ga", 0.0005, 0.3335, 0.5498], ["N", 0.0, 0.5, 0.5361], ["N", 0.1667, 0.8333, 0.5361], ["N", 0.0, 0.0, 0.5361], ["N", 0.1667, 0.3333, 0.5361], ["N", 0.3333, 0.6667, 0.5361], ["N", 0.3333, 0.1667, 0.5361], ["N", 0.5, 0.5, 0.5361], ["N", 0.6667, 0.8333, 0.5361], ["N", 0.5, 0.0, 0.5361], ["N", 0.6667, 0.3333, 0.5361], ["N", 0.8333, 0.6667, 0.5361], ["N", 0.8333, 0.1667, 0.5361], ["Ga", 0.0, 0.5, 0.4938], ["Ga", 0.1667, 0.8333, 0.4938], ["Ga", 0.0, 0.0, 0.4938], ["Ga", 0.1667, 0.3333, 0.4938], ["Ga", 0.3333, 0.6667, 0.4938], ["Ga", 0.3333, 0.1667, 0.4938], ["Ga", 0.5, 0.5, 0.4938], ["Ga", 0.6667, 0.8333, 0.4938], ["Ga", 0.5, 0.0, 0.4938], ["Ga", 0.6667, 0.3333, 0.4938], ["Ga", 0.8333, 0.6667, 0.4938], ["Ga", 0.8333, 0.1667, 0.4938], ["N", 0.1667, 0.6667, 0.48], ["N", 0.3333, 1.0, 0.48], ["N", 0.1667, 0.1667, 0.48], ["N", 0.3333, 0.5, 0.48], ["N", 0.5, 0.8333, 0.48], ["N", 0.5, 0.3333, 0.48], ["N", 0.6667, 0.6667, 0.48], ["N", 0.8333, 1.0, 0.48], ["N", 0.6667, 0.1667, 0.48], ["N", 0.8333, 0.5, 0.48], ["N", 0.0, 0.8333, 0.48], ["N", 1.0, 0.3333, 0.48], ["Ga", 0.1667, 0.6667, 0.4377], ["Ga", 0.3333, 1.0, 0.4377], ["Ga", 0.1667, 0.1667, 0.4377], ["Ga", 0.3333, 0.5, 0.4377], ["Ga", 0.5, 0.8333, 0.4377], ["Ga", 0.5, 0.3333, 0.4377], ["Ga", 0.6667, 0.6667, 0.4377], ["Ga", 0.8333, 1.0, 0.4377], ["Ga", 0.6667, 0.1667, 0.4377], ["Ga", 0.8333, 0.5, 0.4377], ["Ga", 0.0, 0.8333, 0.4377], ["Ga", 1.0, 0.3333, 0.4377], ["N", 0.0, 0.5, 0.4239], ["N", 0.1667, 0.8333, 0.4239], ["N", 0.0, 0.0, 0.4239], ["N", 0.1667, 0.3333, 0.4239], ["N", 0.3333, 0.6667, 0.4239], ["N", 0.3333, 0.1667, 0.4239], ["N", 0.5, 0.5, 0.4239], ["N", 0.6667, 0.8333, 0.4239], ["N", 0.5, 0.0, 0.4239], ["N", 0.6667, 0.3333, 0.4239], ["N", 0.8333, 0.6667, 0.4239], ["N", 0.8333, 0.1667, 0.4239], ["Ga", 0.0, 0.5, 0.3816], ["Ga", 0.1667, 0.8333, 0.3816], ["Ga", 0.0, 0.0, 0.3816], ["Ga", 0.1667, 0.3333, 0.3816], ["Ga", 0.3333, 0.6667, 0.3816], ["Ga", 0.3333, 0.1667, 0.3816], ["Ga", 0.5, 0.5, 0.3816], ["Ga", 0.6667, 0.8333, 0.3816], ["Ga", 0.5, 0.0, 0.3816], ["Ga", 0.6667, 0.3333, 0.3816], ["Ga", 0.8333, 0.6667, 0.3816], ["Ga", 0.8333, 0.1667, 0.3816], ["N", 0.1667, 0.6667, 0.3678], ["N", 0.3333, 1.0, 0.3678], ["N", 0.1667, 0.1667, 0.3678], ["N", 0.3333, 0.5, 0.3678], ["N", 0.5, 0.8333, 0.3678], ["N", 0.5, 0.3333, 0.3678], ["N", 0.6667, 0.6667, 0.3678], ["N", 0.8333, 1.0, 0.3678], ["N", 0.6667, 0.1667, 0.3678], ["N", 0.8333, 0.5, 0.3678], ["N", 0.0, 0.8333, 0.3678], ["N", 1.0, 0.3333, 0.3678], ["H", 0.3333, 1.0, 0.3458], ["H", 0.1667, 0.1667, 0.3458], ["H", 0.3333, 0.5, 0.3458], ["H", 0.5, 0.8333, 0.3458], ["H", 0.6667, 0.6667, 0.3458], ["H", 0.6667, 0.1667, 0.3458], ["H", 0.8333, 0.5, 0.3458], ["H", 0.0, 0.8333, 0.3458], ["H", 1.0, 0.3333, 0.3458], ["Ga", 0.9967, 0.4986, 0.9999], ["Ga", 0.1644, 0.8353, 0.0006], ["Ga", 0.9934, 0.9986, 0.997], ["Ga", 0.1662, 0.3333, 0.0016], ["Ga", 0.3299, 0.6652, 0.9991], ["Ga", 0.3284, 0.1617, 0.9992], ["Ga", 0.498, 0.4968, 0.0023], ["Ga", 0.6616, 0.8298, 0.0014], ["Ga", 0.4962, 0.998, 0.9991], ["Ga", 0.662, 0.3304, 0.9999], ["Ga", 0.8319, 0.6656, 0.0023], ["Ga", 0.8331, 0.1673, 0.9997], ["N", 0.1643, 0.6676, 0.0135], ["N", 0.3329, 0.9995, 0.0139], ["N", 0.1613, 0.1612, 0.0127], ["N", 0.3342, 0.5025, 0.0146], ["N", 0.4955, 0.8322, 0.0136], ["N", 0.4947, 0.3275, 0.0143], ["N", 0.6648, 0.6652, 0.0151], ["N", 0.8302, 0.9984, 0.013], ["N", 0.664, 0.1639, 0.0132], ["N", 0.8293, 0.4967, 0.0137], ["N", 0.9975, 0.8362, 0.0139], ["N", 0.9974, 0.3323, 0.0144], ["Ga", 0.1666, 0.6669, 0.0557], ["Ga", 0.3339, 0.0003, 0.0559], ["Ga", 0.1657, 0.1652, 0.0554], ["Ga", 0.3336, 0.501, 0.0563], ["Ga", 0.4988, 0.8333, 0.0558], ["Ga", 0.4992, 0.332, 0.0562], ["Ga", 0.6665, 0.6666, 0.0567], ["Ga", 0.8338, 0.0002, 0.0556], ["Ga", 0.6662, 0.1659, 0.0556], ["Ga", 0.8329, 0.4991, 0.056], ["Ga", 0.0001, 0.8348, 0.0559], ["Ga", 0.9994, 0.3332, 0.0561], ["N", 0.0, 0.5, 0.0699], ["N", 0.1667, 0.8333, 0.0699], ["N", 0.0, 0.0, 0.0699], ["N", 0.1667, 0.3333, 0.0699], ["N", 0.3333, 0.6667, 0.0699], ["N", 0.3333, 0.1667, 0.0699], ["N", 0.5, 0.5, 0.0699], ["N", 0.6667, 0.8333, 0.0699], ["N", 0.5, 0.0, 0.0699], ["N", 0.6667, 0.3333, 0.0699], ["N", 0.8333, 0.6667, 0.0699], ["N", 0.8333, 0.1667, 0.0699], ["Ga", 0.0, 0.5, 0.1122], ["Ga", 0.1667, 0.8333, 0.1122], ["Ga", 0.0, 0.0, 0.1122], ["Ga", 0.1667, 0.3333, 0.1122], ["Ga", 0.3333, 0.6667, 0.1122], ["Ga", 0.3333, 0.1667, 0.1122], ["Ga", 0.5, 0.5, 0.1122], ["Ga", 0.6667, 0.8333, 0.1122], ["Ga", 0.5, 0.0, 0.1122], ["Ga", 0.6667, 0.3333, 0.1122], ["Ga", 0.8333, 0.6667, 0.1122], ["Ga", 0.8333, 0.1667, 0.1122], ["N", 0.1667, 0.6667, 0.126], ["N", 0.3333, 1.0, 0.126], ["N", 0.1667, 0.1667, 0.126], ["N", 0.3333, 0.5, 0.126], ["N", 0.5, 0.8333, 0.126], ["N", 0.5, 0.3333, 0.126], ["N", 0.6667, 0.6667, 0.126], ["N", 0.8333, 1.0, 0.126], ["N", 0.6667, 0.1667, 0.126], ["N", 0.8333, 0.5, 0.126], ["N", 0.0, 0.8333, 0.126], ["N", 1.0, 0.3333, 0.126], ["Ga", 0.1667, 0.6667, 0.1683], ["Ga", 0.3333, 1.0, 0.1683], ["Ga", 0.1667, 0.1667, 0.1683], ["Ga", 0.3333, 0.5, 0.1683], ["Ga", 0.5, 0.8333, 0.1683], ["Ga", 0.5, 0.3333, 0.1683], ["Ga", 0.6667, 0.6667, 0.1683], ["Ga", 0.8333, 1.0, 0.1683], ["Ga", 0.6667, 0.1667, 0.1683], ["Ga", 0.8333, 0.5, 0.1683], ["Ga", 0.0, 0.8333, 0.1683], ["Ga", 1.0, 0.3333, 0.1683], ["N", 0.0, 0.5, 0.1821], ["N", 0.1667, 0.8333, 0.1821], ["N", 0.0, 0.0, 0.1821], ["N", 0.1667, 0.3333, 0.1821], ["N", 0.3333, 0.6667, 0.1821], ["N", 0.3333, 0.1667, 0.1821], ["N", 0.5, 0.5, 0.1821], ["N", 0.6667, 0.8333, 0.1821], ["N", 0.5, 0.0, 0.1821], ["N", 0.6667, 0.3333, 0.1821], ["N", 0.8333, 0.6667, 0.1821], ["N", 0.8333, 0.1667, 0.1821], ["Ga", 0.0, 0.5, 0.2244], ["Ga", 0.1667, 0.8333, 0.2244], ["Ga", 0.0, 0.0, 0.2244], ["Ga", 0.1667, 0.3333, 0.2244], ["Ga", 0.3333, 0.6667, 0.2244], ["Ga", 0.3333, 0.1667, 0.2244], ["Ga", 0.5, 0.5, 0.2244], ["Ga", 0.6667, 0.8333, 0.2244], ["Ga", 0.5, 0.0, 0.2244], ["Ga", 0.6667, 0.3333, 0.2244], ["Ga", 0.8333, 0.6667, 0.2244], ["Ga", 0.8333, 0.1667, 0.2244], ["N", 0.1667, 0.6667, 0.2382], ["N", 0.3333, 1.0, 0.2382], ["N", 0.1667, 0.1667, 0.2382], ["N", 0.3333, 0.5, 0.2382], ["N", 0.5, 0.8333, 0.2382], ["N", 0.5, 0.3333, 0.2382], ["N", 0.6667, 0.6667, 0.2382], ["N", 0.8333, 1.0, 0.2382], ["N", 0.6667, 0.1667, 0.2382], ["N", 0.8333, 0.5, 0.2382], ["N", 0.0, 0.8333, 0.2382], ["N", 1.0, 0.3333, 0.2382], ["H", 0.3333, 1.0, 0.2602], ["H", 0.1667, 0.1667, 0.2602], ["H", 0.3333, 0.5, 0.2602], ["H", 0.5, 0.8333, 0.2602], ["H", 0.6667, 0.6667, 0.2602], ["H", 0.6667, 0.1667, 0.2602], ["H", 0.8333, 0.5, 0.2602], ["H", 0.0, 0.8333, 0.2602], ["H", 1.0, 0.3333, 0.2602], ["Hf", 0.0314, 0.2543, 0.7866], ["Hf", 0.5603, 0.6982, 0.8314], ["Ga", 0.6748, 0.2692, 0.8678], ["O", 0.528, 0.4877, 0.9632], ["O", 0.0081, 0.5014, 0.9606], ["Ga", 0.1572, 0.1464, 0.6641], ["Hf", 0.5229, 0.9, 0.7832], ["O", 0.8076, 0.5044, 0.7892], ["Ga", 0.3444, 0.3462, 0.7187], ["O", 0.5191, 0.5252, 0.8599], ["O", 0.7681, 0.6579, 0.6968], ["O", 0.9519, 0.1779, 0.8265], ["O", 0.7385, 0.7703, 0.8532], ["O", 0.4992, 0.1387, 0.6966], ["Hf", 0.6047, 0.4765, 0.7734], ["O", 0.7771, 0.2956, 0.9017], ["O", 0.6752, 0.3598, 0.7399], ["O", 0.6651, 0.8438, 0.6441], ["O", 0.4844, 0.9951, 0.7478], ["O", 0.7546, 0.6739, 0.7548], ["O", 0.3357, 0.1555, 0.959], ["Hf", 0.0956, 0.0405, 0.7303], ["O", 0.6406, 0.109, 0.799], ["O", 0.5474, 0.7157, 0.7], ["O", 0.8454, 0.2056, 0.645], ["O", 0.7556, 0.1555, 0.8589], ["O", 0.5264, 0.5404, 0.6455], ["O", 0.6307, 0.4907, 0.9117], ["O", 0.9605, 0.057, 0.8925], ["O", 0.8409, 0.664, 0.6456], ["O", 0.9317, 0.7049, 0.8633], ["Hf", 0.9598, 0.8036, 0.6775], ["Hf", 0.0225, 0.3564, 0.6718], ["O", 0.3347, 0.8326, 0.6904], ["Hf", 0.6876, 0.1732, 0.6731], ["O", 0.18, 0.3261, 0.8685], ["Hf", 0.9668, 0.2721, 0.8701], ["Hf", 0.4998, 0.8629, 0.716], ["O", 0.2037, 0.0769, 0.9037], ["Ga", 0.1596, 0.216, 0.9021], ["O", 0.1386, 0.9717, 0.8457], ["Hf", 0.2921, 0.9864, 0.928], ["O", 0.6834, 0.9937, 0.9199], ["O", 0.3156, 0.1766, 0.736], ["O", 0.6593, 0.8988, 0.8139], ["Ga", 0.1441, 0.6417, 0.7215], ["O", 0.8885, 0.2787, 0.769], ["Ga", 0.3439, 0.5744, 0.7663], ["O", 0.8242, 0.7637, 0.9095], ["O", 0.2183, 0.5635, 0.9004], ["O", 0.1704, 0.7241, 0.8485], ["Ga", 0.2782, 0.7233, 0.8775], ["O", 0.3133, 0.1516, 0.6458], ["O", 0.7527, 0.4556, 0.8535], ["Ga", 0.7561, 0.0822, 0.8243], ["Ga", 0.9828, 0.8211, 0.9421], ["Ga", 0.8804, 0.069, 0.9305], ["O", 0.9938, 0.5731, 0.747], ["Ga", 0.1901, 0.6778, 0.6647], ["O", 0.3235, 0.6647, 0.9585], ["Hf", 0.663, 0.6565, 0.9384], ["O", 0.8255, 0.1635, 0.9597], ["O", 0.164, 0.241, 0.7006], ["O", 0.1359, 0.2901, 0.6456], ["O", 0.0393, 0.7398, 0.8049], ["O", 0.042, 0.1182, 0.7623], ["Ga", 0.5, 0.1458, 0.8125], ["Hf", 0.7231, 0.6058, 0.8745], ["Hf", 0.0195, 0.9093, 0.8794], ["O", 0.5074, 0.0414, 0.6444], ["O", 0.4859, 0.9844, 0.958], ["Hf", 0.1432, 0.4751, 0.9403], ["O", 0.0592, 0.7023, 0.6928], ["Hf", 0.6499, 0.4978, 0.6702], ["O", 0.6434, 0.3065, 0.9602], ["O", 0.1608, 0.5286, 0.694], ["O", 0.4961, 0.396, 0.6967], ["Hf", 0.4932, 0.8214, 0.9338], ["O", 0.576, 0.565, 0.8047], ["O", 0.5006, 0.2604, 0.7828], ["O", 0.8568, 0.308, 0.6955], ["O", 0.3682, 0.9528, 0.8055], ["O", 0.3108, 0.693, 0.7419], ["O", 0.4909, 0.1598, 0.9152], ["O", 0.6311, 0.7975, 0.9619], ["O", 0.5095, 0.6658, 0.9133], ["Hf", 0.4949, 0.1766, 0.7397], ["O", 0.6722, 0.3472, 0.6491], ["Hf", 0.3622, 0.505, 0.8835], ["O", 0.8344, 0.6824, 0.9625], ["Ga", 0.2017, 0.8758, 0.825], ["O", 0.4057, 0.6836, 0.8589], ["O", 0.1926, 0.4324, 0.7826], ["Hf", 0.9518, 0.5794, 0.8363], ["O", 0.6154, 0.8452, 0.7497], ["O", 0.0923, 0.8283, 0.9103], ["O", 0.3378, 0.361, 0.9147], ["O", 0.0072, 0.9805, 0.6475], ["O", 0.1836, 0.3556, 0.9633], ["Ga", 0.8378, 0.4001, 0.7587], ["Hf", 0.4822, 0.3224, 0.9354], ["O", 0.6542, 0.0094, 0.6949], ["Hf", 0.3407, 0.0041, 0.67], ["O", 0.4304, 0.4769, 0.7496], ["Ga", 0.7183, 0.766, 0.7233], ["O", 0.0248, 0.2787, 0.9156], ["O", 0.0446, 0.5102, 0.6446], ["O", 0.4265, 0.7005, 0.7963], ["O", 0.0905, 0.8794, 0.7497], ["O", 0.1626, 0.9945, 0.6898], ["O", 0.3448, 0.6702, 0.6456], ["O", 0.9962, 0.4392, 0.851], ["O", 0.3623, 0.8588, 0.9066], ["O", 0.5085, 0.1842, 0.85], ["Ga", 0.5169, 0.6996, 0.6603], ["O", 0.9622, 0.982, 0.9551], ["Hf", 0.9474, 0.7069, 0.7667], ["Hf", 0.6709, 0.1717, 0.934], ["O", 0.1891, 0.8318, 0.6443], ["O", 0.1565, 0.8702, 0.9618], ["O", 0.9046, 0.9075, 0.7108]]}, "definitions": "The barrier for holes is the channel's valence edge less the insulator's, and that for electrons is the insulator's conduction edge less the channel's. By our own rule, the glass's valence edge passes over one filled level for every 20 anions, which in oxides usually puts it 0.2 to 0.7 eV under the highest, and with nitrogen can put it further. Its conduction edge passes over up to as many empty levels that are spread over fewer than ten atoms.", "notes_on_the_results": {"known_limit": "Against 12 measured cases on GaN and SiC, ten of this method's conduction edges were within about 0.8 eV, as often high as low. MgO's was about 3 eV too low, and that of an oxide of Al and Ti 1.5 eV too high. So a change in the barrier for electrons between insulators was no better than predicting none. "}, "run_times": ["r²SCAN and HSE06 on the channel's crystal (4 atoms): 11 s on 16 vCPUs (Intel Xeon).", "melt, quench and vibrations of the glass with PET-MAD, 6 runs (112 atoms): 1,640 to 2,486 s each on 4 vCPUs (AMD EPYC).", "r²SCAN relaxation of the glass in the DFT code, 6 runs (112 atoms): 163 to 326 s each on 16 vCPUs (AMD EPYC, Intel Xeon).", "levels of the glass in the DFT code, once with HSE06 and twice with dielectric-dependent PBE0, 6 runs (112 atoms): 487 to 642 s each on 16 vCPUs (AMD EPYC).", "melt and quench of the insulator on the channel with PET-MAD, 10 runs (289 atoms): 769 to 1,496 s each on 16 vCPUs (AMD EPYC, Intel Xeon).", "r²SCAN relaxation of the stack in the DFT code, 10 runs (379 atoms): 390 to 1,091 s each on 16 vCPUs (AMD EPYC)."]}